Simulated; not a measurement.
{"formula": "HfO2", "space_group": "Pnma", "property": "lattice thermal conductivity", "of": {"temperature_K": 300}, "method": {"name": "the phonons' Boltzmann equation with three-phonon, four-phonon and isotope scattering, and wave-like tunnelling between branches, on forces from r²SCAN", "program": "The DFT code, phono3py 4.13 and FourPhonon 1.3, with our own scripts for the force constants", "known_error": "In our test of r²SCAN near 300 K on 44 crystals that are bonded in three dimensions, it lay typically 13% above single crystals' measured values and 50% above polycrystals', and one in ten was off by a factor of 2."}, "notes": ["The conductivity is a mean over directions, for the perfect lattice as it is at 0 K, whether or not that survives to this temperature.", "The force constants were fitted to the forces in 118 randomly displaced supercells, with Born charges found by perturbation theory with r²SCAN.", "The strongest bonds set the cubic forces' share, which says little of a loosely held atom.", "The carriers' medians are weighted by the heat that each mode carries, and that of the free path needn't be the product of the other two. These medians follow whichever modes still carry the heat, so more scattering can raise them.", "Branches are counted from the lowest at each wavevector.", "The phonons' mesh has 637 wavevectors, and a listed mode's share of the heat is that of all its equivalent wavevectors together. The modes nearest Γ also stand for the longer waves that the mesh misses, so their shares, and those of the lowest frequencies, depend on the mesh.", "Tunnelling between branches is in the conductivity, and is left out of the shares of the heat and of the medians.", "The grains' walls are taken to scatter every phonon. The values by axis within one grain have the bulk crystal's tunnelling.", "Wavevectors q are in the reciprocal axes of the conventional cell.", "The values leave out spin–orbit coupling.", "The remaining notes are on the crystal's structure and ground state.", "The gap in r²SCAN is typically 20 to 30% too narrow, by our tests."], "values": {"conductivity_W_per_m_K": 7.7, "conductivity_by_axis_W_per_m_K": {"a": 8.0, "b": 8.8, "c": 6.2}, "isotopically_pure_conductivity_W_per_m_K": 7.7, "conductivity_in_100_nm_grains_W_per_m_K": 6.1, "conductivity_by_axis_within_one_100_nm_grain_W_per_m_K": {"a": 6.2, "b": 7.3, "c": 4.9}, "frequency_below_which_heat_is_carried_in_100_nm_grains_cm-1": {"50%": 113, "90%": 426}, "percent_of_heat_by_the_lowest_three_branches_in_100_nm_grains": 43, "lattice_thermal_diffusivity_mm2_per_s": 2.5, "isochoric_heat_capacity_MJ_per_m3_K": 3.12, "heat_carriers": {"median_free_path_nm": 11, "median_speed_km_per_s": 2.6, "median_lifetime_ps": 4.7, "percent_of_heat_capacity_that_carries_half_the_heat": 3.4}, "frequency_below_which_heat_is_carried_cm-1": {"50%": 93, "90%": 365}, "percent_of_heat_by_frequency_cm-1": {"0 to 50": 21, "50 to 100": 31, "100 to 150": 21, "150 to 200": 10, "200 to 250": 2, "250 to 300": 2, "300 to 350": 2, "350 to 400": 2, "400 to 450": 2, "450 to 500": 2, "over 500": 5}, "percent_of_heat_by_branch": {"1": 16, "2": 18, "3": 20, "4": 5, "5": 4, "6": 5, "7 to 36": 33}, "modes_that_carry_the_most_heat": [{"branch": 3, "at": "q = (1/7, 0, 0)", "equivalent_wavevectors": 2, "frequency_cm-1": 55, "speed_km_per_s": 6.3, "lifetime_ps": 23, "percent_of_heat": 2.8}, {"branch": 3, "at": "q = (0, 0, 1/7)", "equivalent_wavevectors": 2, "frequency_cm-1": 43, "speed_km_per_s": 5.6, "lifetime_ps": 35, "percent_of_heat": 2.8}, {"branch": 3, "at": "q = (1/7, 0, 1/7)", "equivalent_wavevectors": 4, "frequency_cm-1": 67, "speed_km_per_s": 5.6, "lifetime_ps": 14, "percent_of_heat": 2.2}, {"branch": 3, "at": "q = (0, 1/13, 0)", "equivalent_wavevectors": 2, "frequency_cm-1": 42, "speed_km_per_s": 5.2, "lifetime_ps": 29, "percent_of_heat": 2.1}, {"branch": 2, "at": "q = (1/7, 1/13, 0)", "equivalent_wavevectors": 4, "frequency_cm-1": 38, "speed_km_per_s": 3.1, "lifetime_ps": 37, "percent_of_heat": 1.8}, {"branch": 3, "at": "q = (1/7, 1/13, 0)", "equivalent_wavevectors": 4, "frequency_cm-1": 69, "speed_km_per_s": 5.6, "lifetime_ps": 12, "percent_of_heat": 1.8}, {"branch": 1, "at": "q = (1/7, 1/13, 1/7)", "equivalent_wavevectors": 8, "frequency_cm-1": 42, "speed_km_per_s": 3.0, "lifetime_ps": 22, "percent_of_heat": 1.7}, {"branch": 3, "at": "q = (0, 1/13, 1/7)", "equivalent_wavevectors": 4, "frequency_cm-1": 55, "speed_km_per_s": 4.8, "lifetime_ps": 14, "percent_of_heat": 1.5}], "heat_capacity_weighted_anharmonic_linewidth_percent_of_frequency": 2.1, "cubic_forces_at_classical_thermal_displacements_percent_of_harmonic": 10, "four_phonon_percent_of_heat_carrying_phonons_scattering": 10, "tunnelling_percent_of_conductivity": 6}, "measured": ["Measured on HfO2 (monoclinic, P21/c): thermal conductivity 1.14 W/(m K).", "Measured on HfO2 (phase not stated): thermal conductivity 1.14 W/(m K) (298 to 698 K).", "Measured on HfO2 (phase not stated): thermal conductivity 1.1 W/(m K) (298 K).", "Measured on HfO2 (monoclinic, P21/c): thermal conductivity 1.67 W/(m K) (311 K)."], "structure": {"cell": {"a": 5.541, "b": 3.317, "c": 6.468}, "sites": [["Hf", "4c", 0.2479, 0.25, 0.109], ["O", "4c", 0.3602, 0.25, 0.4244], ["O", "4c", 0.4775, 0.25, 0.8404]], "relaxed_in": "r²SCAN", "starting_structure": "a calculated one from the Materials Project"}, "ground_state": {"method": "r²SCAN", "program": "dft", "energy_above_hull_meV_per_atom": 116, "magnetic_order": "none"}, "notes_on_the_results": {"notes": ["The conductivity would be 10% higher without four-phonon scattering, and 1% lower in the relaxation-time approximation.", "Our own correction for the longest sound waves, which phono3py's mesh samples poorly, gives 10% of the conductivity.", "Tunnelling isn't calculated again for the mean values without four-phonon scattering, with one isotope of each element and in grains, but is held at 0.46 W/(m K).", "By the fitted force constants, the lowest optical mode at Γ is 83 cm⁻¹, moving the atoms mostly along b, with 94% of its kinetic energy on Hf; and the lowest mode of the waves that double the cell, at q = (0, 0, 1/2), is 56 cm⁻¹, moving the atoms mostly along b, with 89% of its kinetic energy on Hf and 11% on O.", "A separate calculation of its harmonic spectrum, by frozen waves, found no imaginary mode at its own wavevectors.", "The remaining notes are on the crystal's structure and ground state.", "The crystal lies 116 meV per atom above another structure of this formula, a measured one (COD 1528988) in space group P2_1/c."]}, "run_times": {"this_property": ["Drawing of randomly displaced supercells: 2 s on 4 vCPUs (AMD EPYC).", "r²SCAN single point, 76 runs: from 14 s (36 atoms, 2×2×2 k-mesh) to 62 s (60 atoms, 6 k-points) on 4 vCPUs (AMD EPYC), summing to 38 min.", "r²SCAN single point, 46 runs (60 atoms): from 10 s (2×2×2 k-mesh) to 22 s (12 k-points) on 16 vCPUs (AMD EPYC), summing to 11 min.", "r²SCAN DFPT permittivity and Born charges with their ground state (12 atoms, 72 k-points, further k-points of its own for the field's response): 10 s on 16 vCPUs (AMD EPYC).", "phono3py and FourPhonon, phonon Boltzmann transport with three-phonon scattering and randomly sampled four-phonon processes, after a fit of force constants to given forces (12 atoms, 637 three-phonon q-points): 2.4 min on 16 vCPUs (Intel Xeon).", "Together these used 6.1 vCPU-hours."]}}